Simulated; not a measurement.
{"formula": "Sc6SbSe5", "space_group": "C2/m", "property": "orbital make-up of the electronic states", "method": {"name": "r²SCAN, with Löwdin's projections of the states", "program": "our DFT code", "known_error": "In our tests on 61 crystals, our DFT code and VASP agreed within 0.05 eV on a centre and 1 point on a share nine times in ten, but another choice of orbitals often changes a share by 10 to 60% of itself, and typically moves a centre by 0.1 eV, or by 0.3 for an early metal's d and 0.7 for a metal's p."}, "notes": ["Our DFT code projects the states on free atoms' orbitals, made orthogonal by Löwdin's method, and our own script averages over energy, so counts and shares are approximate.", "A shell's centre is the mean energy of the middle 80% of its filled states, over all its element's atoms, and its marks are the means around their 10% and 90% points. Its count includes its share of the bonds, so a formally empty shell has one too.", "Energies are from the Fermi level, and states are counted down to −17 eV. A shell may have gaps between its marks, so its centre is a mean and needn't be a level. Weight in a distant band can pull a mark far out, and the centre too.", "Densities of states are of both spins, and are converged to about 5%, except beside narrow peaks and in dips. Those at the Fermi level are averaged over about 0.1 eV, so beside a steep edge they take in its tail.", "The rest of the states lies in shells that aren't named, such as most elements' outer s, or in no orbital, as between the atoms. Most metals' empty p shells aren't projected on, so their neighbours' counts and shares take in part of that weight.", "The d shell of Sc is wide enough to take in part of the neighbours' states, so its weight in the filled states and at the Fermi level can be too high.", "These states are calculated without spin–orbit coupling, which would split Sb 5p and Se 4p."], "structure": {"cell": {"a": 6.776, "b": 11.738, "c": 6.789, "beta": 109.53}, "sites": [["Sc", "4i", 0.2569, 0, 0.7422], ["Sc", "8j", 0.2417, 0.329, 0.7393], ["Sb", "2a", 0, 0, 0], ["Se", "2d", 0, 0.5, 0.5], ["Se", "4g", 0, 0.3326, 0], ["Se", "4h", 0, 0.1635, 0.5]], "relaxed_in": "r²SCAN", "starting_structure": "a calculated one from the Alexandria database"}, "values": {"filled_shells": {"Sc 3d": {"electrons_per_atom": 1.9, "centre_eV": -3.18, "lower_mark_eV": null, "upper_mark_eV": -0.2}, "Sb 5s": {"electrons_per_atom": 1.6, "centre_eV": -10.36, "lower_mark_eV": -10.4, "upper_mark_eV": -8.7}, "Sb 5p": {"electrons_per_atom": 4.1, "centre_eV": -3.16, "lower_mark_eV": -5.7, "upper_mark_eV": -2.4}, "Se 4p": {"electrons_per_atom": 4.8, "centre_eV": -5.23, "lower_mark_eV": -6.5, "upper_mark_eV": -4.0}}, "states_at_the_fermi_level_per_eV_per_atom": 0.55, "mean_states_per_eV_per_atom_in_ranges_from_the_fermi_level": {"−1.5 to 0 eV": 0.27, "−0.3 to 0 eV": 0.49, "0 to 0.3 eV": 0.63, "0 to 1.5 eV": 1.32}, "shares_at_the_fermi_level_percent": {"Sc 3d": 87, "Se 4p": 4, "Sb 5p": 2, "the rest": 7}, "states_at_the_fermi_level_per_eV_per_atom_of_its_element": {"Sc 3d": 0.96, "Sb 5s": 0.004, "Sb 5p": 0.12, "Se 4p": 0.058}}, "ground_state": {"method": "r²SCAN", "program": "our DFT code", "energy_above_hull_meV_per_atom": 41, "magnetic_order": "none"}, "notes_on_the_results": {"notes": ["Part of Sc 3d lies far down, among the s bands, which pull its lower mark down to −8.6 eV, so that isn't given as a value.", "Within 1.5 eV of the Fermi level the density of states, per eV and atom and averaged over about 0.1 eV, is highest (2.66) at the upper end of that range. Within 1.5 eV of the Fermi level it is lowest (0.064) at the lower end of that range."]}, "run_times": {"this_property": ["Our DFT code, r²SCAN single point with density of states (12 atoms, 294 k-points, 1,584-point k-mesh for the density of states): 58 s on 16 vCPUs (AMD EPYC)."]}}